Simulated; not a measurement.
{"formula": "C11H18N6", "space_group": "P-1", "property": "orbital make-up of the electronic states", "method": {"name": "r²SCAN+rVV10, with Löwdin's projections of the states", "program": "our DFT code", "known_error": "In our tests on 61 crystals, our DFT code and VASP agreed within 0.05 eV on a centre and 1 point on a share nine times in ten, but another choice of orbitals often changes a share by 10 to 60% of itself, and typically moves a centre by 0.1 eV, or by 0.3 for an early metal's d and 0.7 for a metal's p."}, "notes": ["Our DFT code projects the states on free atoms' orbitals, made orthogonal by Löwdin's method, and our own script averages over energy, so counts and shares are approximate.", "A shell's centre is the mean energy of the middle 80% of its filled states, over all its element's atoms, and its marks are the means around their 10% and 90% points. Its count includes its share of the bonds, so a formally empty shell has one too.", "Energies are from the valence-band top, and states are counted down to −12 eV. A shell may have gaps between its marks, so its centre is a mean and needn't be a level. Weight in a distant band can pull a mark far out, and the centre too.", "The shares of the highest filled and the lowest empty state are means over any states that are degenerate with them. Those within 0.3 eV can differ, since a flatter band nearby can outweigh that state.", "The rest of the states lies in shells that aren't named, such as most elements' outer s, or in no orbital, as between the atoms.", "The remaining notes are on the crystal's structure and ground state.", "In a crystal of molecules, the gap in r²SCAN+rVV10 was typically 35 to 45% narrower than by G₀W₀ in our tests."], "caution": "Some of these results are doubtful; see the notes after them.", "structure": {"cell": {"a": 5.413, "b": 10.201, "c": 10.313, "alpha": 75.79, "beta": 82.88, "gamma": 84.04}, "sites": [["C", "2i", 0.0213, 0.3648, 0.1665], ["C", "2i", 0.0646, 0.8517, 0.8036], ["C", "2i", 0.1361, 0.0806, 0.8211], ["C", "2i", 0.1495, 0.2679, 0.2839], ["C", "2i", 0.2808, 0.7137, 0.9709], ["C", "2i", 0.291, 0.598, 0.3887], ["C", "2i", 0.3539, 0.8599, 0.9478], ["C", "2i", 0.3646, 0.8192, 0.4598], ["C", "2i", 0.4244, 0.0887, 0.6053], ["C", "2i", 0.4143, 0.2612, 0.7144], ["C", "2i", 0.4645, 0.5443, 0.2788], ["H", "2i", 0.0397, 0.8931, 0.2257], ["H", "2i", 0.0588, 0.5389, 0.8127], ["H", "2i", 0.0658, 0.2869, 0.3811], ["H", "2i", 0.1259, 0.1264, 0.907], ["H", "2i", 0.1499, 0.3849, 0.0734], ["H", "2i", 0.113, 0.6462, 0.3514], ["H", "2i", 0.142, 0.6881, 0.0589], ["H", "2i", 0.1859, 0.8675, 0.4249], ["H", "2i", 0.2521, 0.5193, 0.48], ["H", "2i", 0.27, 0.1029, 0.5421], ["H", "2i", 0.3491, 0.2804, 0.2764], ["H", "2i", 0.3474, 0.8929, 0.0413], ["H", "2i", 0.3603, 0.512, 0.2097], ["H", "2i", 0.3474, 0.7967, 0.5693], ["H", "2i", 0.4418, 0.6402, 0.9843], ["H", "2i", 0.4157, 0.5439, 0.6748], ["H", "2i", 0.4943, 0.9824, 0.6291], ["H", "2i", 0.4597, 0.1271, 0.1069], ["N", "2i", 0.1091, 0.1291, 0.2753], ["N", "2i", 0.1602, 0.9361, 0.8652], ["N", "2i", 0.1699, 0.7207, 0.8472], ["N", "2i", 0.346, 0.1334, 0.7294], ["N", "2i", 0.3845, 0.3423, 0.7942], ["N", "2i", 0.4458, 0.6989, 0.4086]], "relaxed_in": "r²SCAN+rVV10", "starting_structure": "a measured one from the Crystallography Open Database"}, "values": {"filled_shells": {"C 2p": {"electrons_per_atom": 2.7, "centre_eV": -5.9, "lower_mark_eV": -9.5, "upper_mark_eV": -3.6}, "H 1s": {"electrons_per_atom": 0.7, "centre_eV": -5.91, "lower_mark_eV": -10.5, "upper_mark_eV": -2.2}, "N 2p": {"electrons_per_atom": 3.5, "centre_eV": -4.28, "lower_mark_eV": -9.9, "upper_mark_eV": -0.4}}, "shares_within_0.3_eV_of_the_valence_band_top_percent": {"N 2p": 77, "H 1s": 13, "C 2p": 7, "the rest": 3}, "shares_within_0.3_eV_of_the_conduction_band_bottom_percent": {"C 2p": 36, "H 1s": 21, "N 2p": 19, "the rest": 24}, "shares_of_the_highest_filled_state_percent": {"N 2p": 77, "H 1s": 12, "C 2p": 8, "the rest": 3}, "shares_of_the_lowest_empty_state_percent": {"C 2p": 32, "H 1s": 26, "N 2p": 13, "the rest": 29}}, "ground_state": {"method": "r²SCAN+rVV10", "program": "our DFT code", "energy_above_hull_meV_per_atom": 191, "magnetic_order": "none"}, "notes_on_the_results": {"notes": ["What a shell has below the lowest energy that is counted, as in the 2s bands of N, O and F, is left out, so its count can be short. That limit may run through a band here, so the marks and centres of H 1s may depend on it.", "The remaining notes are on the crystal's structure and ground state.", "Its volume ends 6% smaller than in the measured structure from which it began. The calculation leaves out thermal and zero-point expansion."]}, "run_times": {"this_property": ["Our DFT code, r²SCAN+rVV10 single point with density of states (70 atoms, 45 k-points, 396-point k-mesh for the density of states): 2.3 min on 16 vCPUs (AMD EPYC)."]}}